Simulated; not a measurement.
{"formula": "NH4AlBr4", "space_group": "I4_1/a", "property": "effective masses", "method": {"name": "r²SCAN+rVV10 without spin–orbit coupling or phonons, as the bare bands' conductivity masses, averaged over each edge's carriers at 300 K", "program": "The DFT code and BoltzTraP2 26.3.1"}, "notes": ["A carrier's mass is the harmonic mean over directions.", "The distance to the next band is the least at one k-point, among the states within 0.1 eV of the edge.", "Coordinates of k are in the reciprocal axes of the conventional cell.", "The remaining notes are on the crystal's structure and ground state.", "In a crystal of molecules, the gap in r²SCAN+rVV10 was typically 35 to 45% narrower than by G₀W₀ in our tests."], "caution": "Some of these results are doubtful; see the notes after them.", "values": {"electron_mass_mₑ": 0.38, "electron_masses_by_direction_mₑ": {"in the ab plane": 0.36, "along c": 0.43}, "electron_density_of_states_mass_mₑ": 0.37, "effective_density_of_conduction_states_at_300_K_per_cm3": 5.7e+18, "conduction_bottom_at": "Γ", "distance_to_the_next_conduction_band_eV": 1.62, "hole_mass_mₑ": 4.9, "hole_masses_by_direction_mₑ": {"in the ab plane": 4.1, "along c": 7.8}, "hole_density_of_states_mass_mₑ": 9.4, "effective_density_of_valence_states_at_300_K_per_cm3": 7.2e+20, "valence_top_at": "near k = (0.17, 0.11, 0.08)", "distance_to_the_next_valence_band_eV": 0.0}, "structure": {"origin_choice": 2, "cell": {"a": 6.994, "c": 16.636}, "sites": [["N", "4a", 0, 0.25, 0.125], ["H", "16f", 0.0862, 0.1654, 0.0899], ["Al", "4b", 0, 0.25, 0.625], ["Br", "16f", 0.1249, 0.4909, 0.7046]], "relaxed_in": "r²SCAN+rVV10", "starting_structure": "a calculated one, made by putting other elements into a structure from the Materials Project or the Crystallography Open Database and relaxing it with the learned potential PET-OMat"}, "ground_state": {"method": "r²SCAN+rVV10", "program": "dft", "energy_above_hull_meV_per_atom": 0, "magnetic_order": "none"}, "notes_on_the_results": {"notes": ["The remaining notes are on the crystal's structure and ground state.", "The crystal's relaxation moved far from the starting structure."], "on_the_method": {"known_error": "We have no test on crystals of molecules or on bands as narrow as its holes', whose masses depend strongly on the functional, and whose real carriers often hop as small polarons."}}, "run_times": {"this_property": ["r²SCAN+rVV10 single point with band energies, 6 runs (20 atoms, 32 k-points): from 6 s (bands at 34 k-points) to 30 s (bands at 320 k-points) on 16 vCPUs (Intel Xeon), summing to 2.0 min.", "r²SCAN+rVV10 single point with band energies (20 atoms, 32 k-points, bands at 1 k-point): 9 s on 4 vCPUs (Intel Xeon).", "BoltzTraP2, band interpolation and Boltzmann transport (20 atoms, 7 bands, 440 irreducible k-points): 11 s on 4 vCPUs (Intel Xeon).", "Together these used 33 vCPU-minutes."]}}